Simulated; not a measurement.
{"formula": "BaSrCaBr6", "space_group": "P-31c", "property": "refractive index and optical absorption", "method": {"name": "r²SCAN+rVV10 by independent particles, moved to HSE06's gap, without excitons, local fields, phonons or spin–orbit coupling", "program": "dft", "known_error": "In our tests on 54 crystals with direct gaps over 1.2 eV, it missed the refractive index measured below the gap by 3% on average, while Abbe numbers were about a quarter too high, and absorption near the edge was often only half the measured."}, "notes": ["The onsets rest on HSE06's gap, which is too narrow in such halides, and leave out excitons, which lower a real edge and so take back part of that error. In our tests on five, that gap lay from 1.5 eV under the measured edge of absorption to 0.3 above it.", "The remaining notes are on the crystal's structure and ground state.", "The gap of a halide in r²SCAN+rVV10 is typically 25 to 35% too narrow, by our tests."], "caution": "Some of these results are doubtful; see the notes after them.", "structure": {"cell": {"a": 7.603, "c": 13.51}, "sites": [["Ba", "2b", 0, 0, 0], ["Sr", "2c", "1/3", "2/3", 0.25], ["Ca", "2d", "2/3", "1/3", 0.25], ["Br", "12i", 0.0146, 0.3636, 0.6279]], "relaxed_in": "r²SCAN+rVV10", "starting_structure": "a calculated one from the Alexandria database"}, "values": {"refractive_index_at_long_wavelengths": 1.72, "electronic_permittivity": 2.97, "refractive_index_at_589_nm": 1.76, "refractive_index_at_589_nm_by_polarisation": {"across c": 1.76, "along c": 1.74}, "birefringence_at_long_wavelengths": 0.018, "birefringence_at_589_nm": 0.019, "abbe_number": 35, "onset_of_direct_absorption_at_1_per_μm_eV": 6.04, "onset_above_band_gap_eV": 0.22, "onset_of_direct_absorption_at_10_per_μm_eV": 6.52, "direct_absorption_at_589_nm_per_μm": 0, "efficiency_of_an_ideal_solar_cell_0.5_μm_thick_by_direct_absorption_percent": 0.0}, "ground_state": {"method": "r²SCAN+rVV10", "program": "dft", "energy_above_hull_meV_per_atom": 64, "magnetic_order": "none"}, "notes_on_the_results": {"notes": ["Every transition is moved up by 0.63 eV, which makes the least direct gap 5.82 eV, as in HSE06. That is also its band gap.", "The transition across r²SCAN+rVV10's least direct gap, at Γ, is allowed: its Kane energy 2|p|²/m is 1.80 eV, as a mean over polarisations (0.00 across c and 5.4 along c).", "Some polarisation reaches 1 per μm at 5.85 eV, and at 6.09 eV all of them do, a spread of 0.24 eV. By axis, it is first reached at 6.09 eV across c and 5.85 eV along c.", "Up to 13 eV, the mean ε₂, smoothed by 0.1 eV, has a peak of 5.2 at 7.2 eV.", "Spin–orbit coupling, which is left out, narrows the band gap by 0.08 eV, and may move the onsets by as much."]}, "run_times": {"this_property": ["HSE06 single point with band energies (18 atoms, 12 k-points, bands at 3 k-points): 38 s on 16 vCPUs (Intel Xeon).", "r²SCAN+rVV10 single point with independent-particle optics (18 atoms, 32 k-points, 216 bands, k·p interpolation between the k-points): 3.6 min on 4 vCPUs (Intel Xeon).", "r²SCAN+rVV10 single point with independent-particle optics (18 atoms, 32 k-points, 1 k-point for the optics, 91 empty bands): 71 s on 4 vCPUs (Intel Xeon).", "Together these used 29 vCPU-minutes."]}}